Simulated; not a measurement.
{"formula": "CsAuH4", "space_group": "C2/c", "property": "Mössbauer parameters", "of": {"nucleus": "197Au"}, "method": {"name": "r²SCAN", "program": "dft", "known_error": "Those of linear gold(I) were 11 to 38% too small, and those of square-planar gold(III) up to 1.9 mm/s off, most of all where the measured one is near zero."}, "notes": ["Spin–orbit coupling is left out, which can move the gradients at and beside Au. In our tests it moved some heavy elements' by next to nothing, and Bi's in Bi₂Se₃ by over half.", "The line was fitted to shifts from −1.47 to +2.45 mm/s, so one outside that range may be further off.", "The remaining notes are on the crystal's structure and ground state.", "The gap in r²SCAN is typically 20 to 30% too narrow, by our tests."], "values": {"sites": {"Au": {"isomer_shift_mm_per_s": null, "quadrupole_splitting_mm_per_s": 10.39, "Vzz_1e21_V_per_m2": 97.9, "asymmetry": 0.01, "Vzz_axis": "at 90° to its shortest bond (to H)"}}}, "structure": {"cell": {"a": 10.352, "b": 5.63, "c": 8.846, "beta": 108.93}, "sites": [["Cs", "4e", 0, 0.213, 0.25], ["Au", "4c", 0.25, 0.25, 0], ["H", "8f", 0.0861, 0.2979, 0.9338], ["H", "8f", 0.2231, 0.0107, 0.0893]], "relaxed_in": "r²SCAN", "starting_structure": "a calculated one, made by putting other elements into a structure from the Materials Project or the Crystallography Open Database and relaxing it with the learned potential PET-OMat"}, "ground_state": {"method": "r²SCAN", "program": "dft", "energy_above_hull_meV_per_atom": 36, "magnetic_order": "none"}, "notes_on_the_results": {"notes": ["The parameters are for atoms at rest. Velocities are for the γ ray of 77.3 keV. The splitting has the sign of eQVzz, for the ground level's tabulated quadrupole moment Q of +547 mb (Stone, IAEA, INDC(NDS)-0833, 2021).", "At Au the isomer shift comes out as +5.28 mm/s.", "By Löwdin's projections in the DFT code, Au's d orbitals hold 9.41 electrons, and dxy + dx²−y² − (dxz + dyz)/2 − dz² is −0.39, with z along the axis of Vzz. These counts move charge from anions to cations, so they compare only between sites with like neighbours, and to about 0.03 electron. A positive imbalance makes Vzz more positive, but uneven p orbitals, which aren't counted, often outweigh it.", "The isomer shift is against a source in Pt, from the density at the nucleus by a straight line that is fitted to the measured shifts of 12 sites. It misses those by nearly a fifth of their range, so the shift isn't given as a value."]}, "run_times": {"this_property": ["r²SCAN single point with electric field gradients (12 atoms, 192 k-points): 15 s on 4 vCPUs (Intel Xeon).", "r²SCAN single point (12 atoms, 192 k-points): 28 s on 4 vCPUs (Intel Xeon).", "Together these used 2.9 vCPU-minutes."]}}